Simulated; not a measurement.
{"formula": "La2MgGeO6", "space_group": "R-3", "property": "a calculation that gave no result", "of": {"calculation": "band gap's change with temperature"}, "method": {"name": "the non-adiabatic theory of Allen, Heine and Cardona, with r²SCAN's electrons and harmonic phonons from displaced atoms in a supercell", "program": "VASP 6.6.1, and our DFT code for the ground state and the response to a field"}, "notes": ["The remaining notes are on the crystal's structure and ground state.", "The gap in r²SCAN is typically 20 to 30% too narrow, by our tests."], "structure": {"cell": {"a": 5.521, "c": 13.334}, "sites": [["La", "6c", 0, 0, 0.2506], ["Mg", "3a", 0, 0, 0], ["Ge", "3b", 0, 0, 0.5], ["O", "18f", 0.0148, 0.4494, 0.2477]], "relaxed_in": "r²SCAN", "starting_structure": "a measured one from the Crystallography Open Database"}, "ground_state": {"method": "r²SCAN", "program": "our DFT code", "energy_above_hull_meV_per_atom": 0, "magnetic_order": "none"}, "notes_on_the_results": {"notes": ["In VASP's runs for the vibrations, its electrons didn't reach self-consistency within our tolerance and number of steps.", "The remaining notes are on the crystal's structure and ground state.", "The crystal's relaxation began in space group R3 with 10 atoms in the primitive cell, and ended within 0.03 Å of the higher symmetry of space group R-3."]}, "run_times": {"this_calculation": ["Our DFT code, r²SCAN single point (10 atoms, 80 k-points): 4 s on 4 vCPUs (AMD EPYC).", "Our DFT code, r²SCAN DFPT permittivity and Born charges with their ground state (10 atoms, 80 k-points, further k-points of its own for the field's response): 9 s on 16 vCPUs (AMD EPYC).", "The learned potential PET-MAD, relaxation, and quasi-harmonic phonons in supercells (10-atom unit cell): 1.8 min on 4 vCPUs (Intel Xeon).", "The learned potential PET-OMat, relaxation, and quasi-harmonic phonons in supercells (10-atom unit cell): 74 s on 4 vCPUs (AMD EPYC).", "Our DFT code, r²SCAN single point, 4 runs (10 atoms, 7×7×7 k-mesh): 11 s each on 4 vCPUs (AMD EPYC), summing to 44 s.", "Our DFT code, r²SCAN single point with band energies, 4 runs (10 atoms, bands at 47 k-points): from 8 s (80 k-points) to 11 s (4×4×4 k-mesh) on 4 vCPUs (AMD EPYC), summing to 40 s."]}}